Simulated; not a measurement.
{"formula": "BaGa2Si2O8", "space_group": "C2/c", "property": "point defect", "of": {"defect": "F on O's site", "site": ["O", "8f", 0.1353, 0.051, 0.3984]}, "method": {"name": "r²SCAN supercell at one k-point, searched from several starting structures in PBEsol, relaxed in VASP, given its energies by single points in our DFT code, corrected for its size, and set against HSE06's band edges", "program": "VASP 6.6.1 for the supercells' structures, with our DFT code for their energies, our DFT code for the band edges and the permittivity, and pydefect 0.10.1 for the correction", "known_error": "Twenty donors' levels were 0.15 eV from measured ones on average, but the seven deeper than 0.1 eV were 0.4 off and the worst 1.4; formation energies were 0.5 eV off for Schottky and Frenkel pairs, nearly all in halides, and a like calculation of neutral oxygen vacancies was 0.8 eV off. All those tests but the oxygen vacancies' had VASP's energies for the supercells, and not our DFT code's. The cells weren't relaxed again in our DFT code, which would usually change the energies only slightly. A capture's relaxation and emission peak are more sensitive to that."}, "notes": ["The remaining notes are on the crystal's structure and ground state.", "A real form can lie above another if it is made at high pressure or temperature. DFT can also misrank two forms, as r²SCAN puts rutile above anatase, and hcp Co above bcc.", "The gap in r²SCAN is typically 20 to 30% too narrow, by our tests."], "caution": "Some of these results are doubtful; see the notes after them.", "structure": {"cell": {"a": 13.497, "b": 13.243, "c": 8.75, "beta": 100.86}, "sites": [["Ba", "8f", 0.1861, 0.2499, 0.2157], ["Ga", "8f", 0.0762, 0.1239, 0.534], ["Ga", "8f", 0.1301, 0.434, 0.886], ["Si", "8f", 0.0766, 0.3621, 0.5204], ["Si", "8f", 0.1444, 0.0706, 0.9046], ["O", "8f", 0.0447, 0.3676, 0.9917], ["O", "8f", 0.0604, 0.1172, 0.9967], ["O", "8f", 0.1072, 0.2496, 0.4689], ["O", "8f", 0.1159, 0.4308, 0.3894], ["O", "8f", 0.1353, 0.051, 0.3984], ["O", "8f", 0.1376, 0.3838, 0.6951], ["O", "8f", 0.1425, 0.1187, 0.7341], ["O", "8f", 0.2499, 0.1159, 0.0043]], "relaxed_in": "r²SCAN", "starting_structure": "a measured one from the Crystallography Open Database"}, "values": {"host_band_gap_eV": 6.0, "stable_charges": [1, -1], "transition_levels": [{"charges": "+1/-1", "above_valence_band_eV": 4.56, "below_conduction_band_eV": 1.44}], "formation_energy_with_fermi_level_at_valence_band_top_eV": {"+1": -2.42, "0": 2.44, "-1": 6.7}, "formation_energy_with_fermi_level_in_mid_gap_eV": 0.58, "growth_for_these_energies": {"favours_the_defect": "most", "chemical_potentials_from_elements_at_0_K_eV": {"F": -4.17, "O": -3.36}, "in_equilibrium_with": ["solid BaF₂ from the Materials Project", "solid GaO from our own calculations", "solid SiO₂ from the Materials Project"]}, "capture_of_a_carrier": {"charge_before": -1, "captures": "hole", "zero_phonon_line_eV": 4.25, "relaxation_energy_eV": 2.25, "mean_phonon_energy_meV": null, "huang_rhys_factor": null, "classical_barrier_to_nonradiative_capture_eV": null, "emission_peak_if_radiative_eV": 2.01, "emission_width_at_300_K_eV": 0.92}}, "ground_state": {"method": "r²SCAN", "program": "our DFT code", "energy_above_hull_meV_per_atom": 10, "magnetic_order": "none"}, "notes_on_the_results": {"notes": ["Charges from +1 to −1 were calculated, in a supercell of 104 atoms whose images lie 12.0 Å apart. There, at one mean-value k-point, away from Γ, VASP relaxed 14 defect structures with PBEsol, and then, with r²SCAN, the best at each charge that the defect held. A relaxation stops, often at its first step in the second functional, once it is predicted to gain under 4 meV more in the first or 8 meV in the second, and that gain is counted. One that runs out of steps may have up to 50 meV left. The size correction (after Kumagai and Oba) uses a static permittivity of 6.3 to 9.7 by axis. Of three sites it is on the one that is lowest at a charge of +1, by 0.11 and 0.13 eV in PBEsol. Its other charges were started only there, and on another site its levels may differ. Of the eight sites that O has, only three were calculated.", "Aligned by the mean electrostatic potential, HSE06's valence-band top lies 0.84 eV below r²SCAN's, and its conduction-band bottom 0.37 eV above r²SCAN's, whose gap is 4.80 eV with the supercell's settings. Unless it is said below, a deep level stays put while those edges move, so its depth changes by that edge's shift.", "The formation energies and levels are from single points in our DFT code with r²SCAN, at the same k-point, on the structures that VASP relaxed: the perfect cell's and the defect's at charges of +1, 0 and −1. The elements' energies are our DFT code's too, as the chemical potentials are. The structures, the spins, the orbitals that decide which states count and the relaxation that follows a capture are VASP's. So are r²SCAN's own gap and band edges above, and the energy by which the perfect crystal traps a carrier, which therefore compares only roughly with the energies here.", "The level (+1/−1) takes more than one electron at once (negative U), and there the charge 0 lies 0.30 eV higher.", "At a charge of +1, it has 1 Si at 1.63 Å, where O had 1 Si at 1.61 Å and 1 Ga at 1.83 Å (of which 1 Ga is now 2.38 Å away), and lies 0.6 Å off the site, and one O atom has moved 1.1 Å towards the defect's site. At a charge of −1, it has 1 Si at 1.76 Å, where O had 1 Si at 1.61 Å and 1 Ga at 1.83 Å (of which 1 Ga is now 2.87 Å away), and lies 1.3 Å off the site.", "At a charge of −1 the defect can capture a hole from the valence-band top, which frees 4.25 eV. The atoms then rearrange, by 10.4 amu^½ Å in mass-weighted distance, and give 2.25 eV to phonons, so the emission peaks at 2.01 eV. Of that relaxation, 0.40 eV is the correction for the cell's size, mostly for the ions' polarisation beyond it. The motion and its forces are only those within the cell. An atom moves by 1.5 Å or more, so that distance is too long if a like site lies nearer. By the forces that set off that motion, the phonons' mean energy is 53 meV, and so the Huang–Rhys factor is 43. That makes the band 0.81 eV wide at half its height in the cold, and 0.92 eV at 300 K. The two states' parabolas cross 0.45 eV up, which is the classical barrier to capture without light. Any error in HSE06's gap passes into these energies. This capture is at the level (0/−1), 4.25 eV above the valence-band top and 1.74 eV below the conduction-band bottom. That isn't among the levels above, since the state at a charge of 0 misses being stable by 0.30 eV where it comes nearest. In that state, with one unpaired electron and 51% of the atoms' spin on one Ga, it has 1 Si at 1.63 Å, where O had 1 Si at 1.61 Å and 1 Ga at 1.83 Å (of which 1 Ga is now 3.10 Å away), and lies 1.2 Å off the site, and one O atom has moved 1.7 Å towards the defect's site. One pair of parabolas doesn't describe so long a move, so the phonons' energy, the Huang–Rhys factor and the barrier can't be trusted. The hole is taken from its band's edge, though by this method it first traps itself in this crystal, by 1.00 eV, which would lower the zero-phonon line by as much. In our tests in GaN, this method's emission peaks were 0.15 to 0.9 eV too low.", "F₂ and O₂ are taken as no richer than at 1000 K and 1 bar, and all else is at 0 K. With the Fermi level less than 2.42 eV above the valence-band top its energy is below zero, so it would form until it had pushed the Fermi level back.", "Only the nearest neighbours are listed, so longer bonds may be left out. HSE06 often makes so wide a gap too narrow, by a few tenths of an eV or, in the widest, by over 2 eV, so levels may lie further from one edge or both than is given, and one just inside the true gap may be missed. The edges' error also passes into the formation energies of charged states, and of those with a shallow or localised carrier.", "The remaining notes are on the crystal's structure and ground state.", "The crystal lies 10 meV per atom above another structure of this formula, one built by analogy with a form of BaAl₂Si₂O₈, in space group P2_1/c."]}, "run_times": {"this_property": ["Our DFT code, r²SCAN single point (52 atoms, 18 k-points): 15 s on 16 vCPUs (AMD EPYC).", "Our DFT code, r²SCAN single point, 4 runs (104 atoms, 1 k-point): from 57 s (charged cell) to 2.4 min on 4 vCPUs (Intel Xeon), summing to 6.8 min.", "Our DFT code, HSE06 single point (52 atoms, 8 k-points): 4.4 min on 32 vCPUs (AMD EPYC).", "Our DFT code, r²SCAN single point with band energies (52 atoms, 30 k-points, bands at 4 k-points): 23 s on 16 vCPUs (AMD EPYC).", "Our DFT code, r²SCAN DFPT Γ-point phonons, permittivity and Born charges with their ground state (52 atoms, 18 k-points, further k-points of its own for the field's response): 5.2 min on 16 vCPUs (Intel Xeon).", "pydefect, finite-size charge corrections, 14 runs: 2 to 3 s each on 4 vCPUs, summing to 31 s.", "Its runs, timed or not, include those on the perfect crystal, and any on an element, but not those behind its hull of competing phases."]}}